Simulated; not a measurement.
{"series": "Core levels of the products of the adsorption of HF on monoclinic HfO₂(-111)", "what_changes": "how the surface is ended", "about": "These values are gathered from the members' own records, and the series may have further members that aren't given here. A pair of members is compared in the methods that have both. The methods disagree on it if two put it in opposite orders, each by more than any stated margin, and it's otherwise too close to tell if one is within that margin. Signs are counted likewise. A percentage is null where the mean size is within the margin. Agreement between methods doesn't show that they're right.", "quantities": [{"quantity": "F 1s binding energy from the clean face's vacuum level, in eV", "methods_and_checks": ["Plane-wave PAW DFT in VASP 6.6.1, as the difference of total energies with and without a core hole, corrected on a surface for the hole's periodic images. Each functional takes the same structure, which r²SCAN+rVV10 in our DFT code relaxed, mostly from a learned potential's proposal. Each element's binding energies are tied to one measured line, so the functionals' agreement on their size shows little, and it's their changes between members that test them. The runs have a frozen core, and on our test molecules r²SCAN's 2p shifts of Al, Si, P and S were on average 6 to 7% larger than all-electron PySCF's, by up to 0.6 eV, and some metals' were off by as large a share or more. A small shift whose initial- and final-state parts nearly cancel can be off by a larger one. A member with unlike atoms of an element gives the sort that its note names. Unless the quantity names an element, that atom can be of another element from one member to the next, as the one that binds comes first. Outside metals each face has its own zero, its vacuum level, so a change of binding energy between faces includes that of their potentials, and spectra wouldn't show it as it stands. Members can differ in their site and coverage, and their own records have the known errors."], "members": [{"member": "bare monoclinic HfO₂(-111)", "note": "1s of F, bonded to Hf of the surface; its sort is unchecked against measurements", "r²SCAN": 689.18, "HSE06": 689.09, "PBEsol": 689.23}, {"member": "chlorinated monoclinic HfO₂(-111), with 2.3 terminal Cl and 6.9 bridging Cl per nm²", "note": "1s of F, bonded to 2 Hf of the surface; its sort is unchecked against measurements", "r²SCAN": 691.24, "HSE06": 691.17, "PBEsol": 691.12}, {"member": "hydroxylated monoclinic HfO₂(-111), with 2.3 terminal OH and 2.3 bridging OH per nm²", "note": "1s of F, bonded to Hf of the surface; its sort is unchecked against measurements", "r²SCAN": 689.46, "HSE06": 689.39, "PBEsol": 689.49}, {"member": "hydroxylated monoclinic HfO₂(-111), with 2.3 terminal OH, 2.3 bridging OH and 2.3 H₂O per nm²", "note": "1s of F, bonded to Hf of the surface; its sort is unchecked against measurements", "r²SCAN": 689.45, "HSE06": 689.36, "PBEsol": 689.46}], "agreement": {"margin": 0.1, "all methods": {"on_each_member's_sign": {"agree": 4, "disagree": 0}, "on_each_pair's_order": {"agree": 5, "disagree": 0, "too_close_to_tell": 1}}, "HSE06 against r²SCAN": {"on_each_member's_sign": {"agree": 4, "disagree": 0}, "on_each_pair's_order": {"agree": 5, "disagree": 0, "too_close_to_tell": 1}, "mean_difference": -0.08, "mean_absolute_difference_as_percent_of_the_mean_size": 0.0, "mean_absolute_difference_in_changes_between_members_as_percent_of_their_mean_size": 1.3}, "PBEsol against r²SCAN": {"on_each_member's_sign": {"agree": 4, "disagree": 0}, "on_each_pair's_order": {"agree": 5, "disagree": 0, "too_close_to_tell": 1}, "mean_difference": -0.0075, "mean_absolute_difference_as_percent_of_the_mean_size": 0.0, "mean_absolute_difference_in_changes_between_members_as_percent_of_their_mean_size": 8.6}}}, {"quantity": "shift from free HF's F bonded to H, in eV", "methods_and_checks": ["Plane-wave PAW DFT in VASP 6.6.1, as the difference of total energies with and without a core hole, corrected on a surface for the hole's periodic images. Each functional takes the same structure, which r²SCAN+rVV10 in our DFT code relaxed, mostly from a learned potential's proposal. Each element's binding energies are tied to one measured line, so the functionals' agreement on their size shows little, and it's their changes between members that test them. The runs have a frozen core, and on our test molecules r²SCAN's 2p shifts of Al, Si, P and S were on average 6 to 7% larger than all-electron PySCF's, by up to 0.6 eV, and some metals' were off by as large a share or more. A small shift whose initial- and final-state parts nearly cancel can be off by a larger one. A member with unlike atoms of an element gives the sort that its note names. Unless the quantity names an element, that atom can be of another element from one member to the next, as the one that binds comes first. Outside metals each face has its own zero, its vacuum level, so a change of binding energy between faces includes that of their potentials, and spectra wouldn't show it as it stands. Members can differ in their site and coverage, and their own records have the known errors."], "members": [{"member": "bare monoclinic HfO₂(-111)", "note": "1s of F, bonded to Hf of the surface; counted from free HF's F bonded to H; its sort is unchecked against measurements", "r²SCAN": -5.13, "HSE06": -5.22, "PBEsol": -5.08}, {"member": "chlorinated monoclinic HfO₂(-111), with 2.3 terminal Cl and 6.9 bridging Cl per nm²", "note": "1s of F, bonded to 2 Hf of the surface; counted from free HF's F bonded to H; its sort is unchecked against measurements", "r²SCAN": -3.07, "HSE06": -3.14, "PBEsol": -3.19}, {"member": "hydroxylated monoclinic HfO₂(-111), with 2.3 terminal OH and 2.3 bridging OH per nm²", "note": "1s of F, bonded to Hf of the surface; counted from free HF's F bonded to H; its sort is unchecked against measurements", "r²SCAN": -4.84, "HSE06": -4.92, "PBEsol": -4.82}, {"member": "hydroxylated monoclinic HfO₂(-111), with 2.3 terminal OH, 2.3 bridging OH and 2.3 H₂O per nm²", "note": "1s of F, bonded to Hf of the surface; counted from free HF's F bonded to H; its sort is unchecked against measurements", "r²SCAN": -4.86, "HSE06": -4.95, "PBEsol": -4.85}], "agreement": {"margin": 0.1, "all methods": {"on_each_member's_sign": {"agree": 4, "disagree": 0}, "on_each_pair's_order": {"agree": 5, "disagree": 0, "too_close_to_tell": 1}}, "HSE06 against r²SCAN": {"on_each_member's_sign": {"agree": 4, "disagree": 0}, "on_each_pair's_order": {"agree": 5, "disagree": 0, "too_close_to_tell": 1}, "mean_difference": -0.0825, "mean_absolute_difference_as_percent_of_the_mean_size": 1.8, "mean_absolute_difference_in_changes_between_members_as_percent_of_their_mean_size": 1.1}, "PBEsol against r²SCAN": {"on_each_member's_sign": {"agree": 4, "disagree": 0}, "on_each_pair's_order": {"agree": 5, "disagree": 0, "too_close_to_tell": 1}, "mean_difference": -0.01, "mean_absolute_difference_as_percent_of_the_mean_size": 1.1, "mean_absolute_difference_in_changes_between_members_as_percent_of_their_mean_size": 8.4}}}, {"quantity": "shift from the substrate's own line, of a surface atom that the species has changed, in eV", "methods_and_checks": ["Plane-wave PAW DFT in VASP 6.6.1, as the difference of total energies with and without a core hole, corrected on a surface for the hole's periodic images. Each functional takes the same structure, which r²SCAN+rVV10 in our DFT code relaxed, mostly from a learned potential's proposal. Each element's binding energies are tied to one measured line, so the functionals' agreement on their size shows little, and it's their changes between members that test them. The runs have a frozen core, and on our test molecules r²SCAN's 2p shifts of Al, Si, P and S were on average 6 to 7% larger than all-electron PySCF's, by up to 0.6 eV, and some metals' were off by as large a share or more. A small shift whose initial- and final-state parts nearly cancel can be off by a larger one. A member with unlike atoms of an element gives the sort that its note names. Unless the quantity names an element, that atom can be of another element from one member to the next, as the one that binds comes first. Outside metals each face has its own zero, its vacuum level, so a change of binding energy between faces includes that of their potentials, and spectra wouldn't show it as it stands. Members can differ in their site and coverage, and their own records have the known errors."], "members": [{"member": "bare monoclinic HfO₂(-111)", "note": "4f7/2 of surface Hf bonded to 6 O, and to F of the species; its sort is unchecked against measurements", "r²SCAN": -0.04, "HSE06": -0.03, "PBEsol": -0.04}, {"member": "chlorinated monoclinic HfO₂(-111), with 2.3 terminal Cl and 6.9 bridging Cl per nm²", "note": "4f7/2 of surface Hf bonded to 5 O and Cl, and to F of the species; its sort is unchecked against measurements", "r²SCAN": 0.11, "HSE06": 0.12, "PBEsol": 0.1}, {"member": "hydroxylated monoclinic HfO₂(-111), with 2.3 terminal OH and 2.3 bridging OH per nm²", "note": "4f7/2 of surface Hf bonded to 6 O, and to F of the species; its sort is unchecked against measurements", "r²SCAN": 0.15, "HSE06": 0.16, "PBEsol": 0.14}, {"member": "hydroxylated monoclinic HfO₂(-111), with 2.3 terminal OH, 2.3 bridging OH and 2.3 H₂O per nm²", "note": "4f7/2 of surface Hf bonded to 6 O, and to F of the species; its sort is unchecked against measurements", "r²SCAN": 0.21, "HSE06": 0.23, "PBEsol": 0.2}], "agreement": {"margin": 0.1, "all methods": {"on_each_member's_sign": {"agree": 2, "disagree": 0, "too_close_to_tell": 2}, "on_each_pair's_order": {"agree": 3, "disagree": 0, "too_close_to_tell": 3}}, "HSE06 against r²SCAN": {"on_each_member's_sign": {"agree": 3, "disagree": 0, "too_close_to_tell": 1}, "on_each_pair's_order": {"agree": 3, "disagree": 0, "too_close_to_tell": 3}, "mean_difference": 0.0125, "mean_absolute_difference_as_percent_of_the_mean_size": 9.8, "mean_absolute_difference_in_changes_between_members_as_percent_of_their_mean_size": 3.8}, "PBEsol against r²SCAN": {"on_each_member's_sign": {"agree": 2, "disagree": 0, "too_close_to_tell": 2}, "on_each_pair's_order": {"agree": 3, "disagree": 0, "too_close_to_tell": 3}, "mean_difference": -0.0075, "mean_absolute_difference_as_percent_of_the_mean_size": 5.9, "mean_absolute_difference_in_changes_between_members_as_percent_of_their_mean_size": 3.8}}}]}